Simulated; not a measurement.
{"formula": "BiRuO4", "space_group": "P2_1/c", "property": "band gap and magnetic moments under pressure", "method": {"name": "r²SCAN, from cells of slightly less and more volume with the shape and atoms relaxed, at 0 K", "program": "dft", "known_error": "In our tests of r²SCAN on nine mostly stiff crystals without moments, the gap's dE/d ln V was on average 1.0 eV from the measured one and its dE/dP 7 meV per GPa, though a soft crystal's error per GPa can be many times that, and those tests say nothing of a magnet's slopes."}, "notes": ["The slopes leave out spin–orbit coupling, which can change them.", "The remaining notes are on the crystal's structure and ground state.", "The magnetic orders were compared without spin–orbit coupling, which is strong on Ru, and can change which is lowest.", "r²SCAN can choose the wrong magnetic order, or give one to a crystal that really has none."], "caution": "Some of these results are doubtful; see the notes after them.", "values": {"gap_slope_with_pressure_meV_per_GPa": -14.1, "gap_slope_with_log_volume_eV": 1.98, "least_direct_gap_slope_with_log_volume_eV": 1.41, "log_moment_slope_with_log_volume": 0.65, "hydrostatic_bulk_modulus_GPa": 140}, "structure": {"cell": {"a": 7.479, "b": 5.468, "c": 7.553, "beta": 101.46}, "sites": [["Bi", "4e", 0.164, 0.218, 0.3905], ["Ru", "4e", 0.3352, 0.7345, 0.2031], ["O", "4e", 0.1096, 0.5298, 0.1791], ["O", "4e", 0.1789, 0.0026, 0.134], ["O", "4e", 0.3295, 0.6565, 0.9502], ["O", "4e", 0.4431, 0.0879, 0.7874]], "relaxed_in": "r²SCAN", "starting_structure": "a calculated one from the Alexandria database"}, "ground_state": {"method": "r²SCAN", "program": "dft", "energy_above_hull_meV_per_atom": 0, "band_gap_eV": 0.5, "band_gap_with_spin_orbit_eV": 0.42, "magnetic_order": "antiferromagnetic"}, "notes_on_the_results": {"notes": ["With 2% less and more volume (steps of 0.02 in ln V), and the shape and atoms relaxed, in the same magnetic order, the pressure changes by +2.96 and −2.66 GPa, which is a bulk modulus of 140 GPa. Each 1% of volume changes a by 0.46%, b by 0.22% and c by 0.29%, and the angles too.", "The r²SCAN gap changes by −40 meV when squeezed and by +39 meV when stretched, so dE/d ln V is 1.98 eV and dE/dP is −14.1 meV per GPa.", "The least direct gap changes by −31 meV when squeezed and by +25 meV when stretched, so its dE/d ln V is 1.41 eV and its dE/dP is −10.1 meV per GPa.", "The integral of the spin density's size, which is 0.37 μB per atom, changes by −1.33% when squeezed and by +1.25% when stretched, so d ln m/d ln V is 0.65.", "In this method a strain lowers the structure's energy, so it is mechanically unstable, and these results are for it with its symmetry kept.", "The remaining notes are on the crystal's structure and ground state.", "The ground state's band edges weren't searched for again with spin–orbit coupling, so its gap with that may be too wide.", "Without a U, the gap in r²SCAN of a compound with moments on an open d shell can be several times too narrow."]}, "run_times": {"this_property": ["r²SCAN relaxation in a fixed cell, 9 runs (48 atoms, 72 k-points, spin-polarised): from 74 s (4 steps) to 2.7 min (7 steps) on 16 vCPUs (AMD EPYC), summing to 16 min.", "r²SCAN single point with band energies, 3 runs (48 atoms, 72 k-points, spin-polarised): from 59 s (bands at 38 k-points) to 73 s (bands at 35 k-points) on 16 vCPUs (AMD EPYC), summing to 3.4 min.", "Together these used 5.2 vCPU-hours."]}}